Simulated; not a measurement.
{"formula": "La4As3O4", "space_group": "Amm2", "property": "electric field gradients and quadrupole couplings", "method": {"name": "r²SCAN", "program": "dft", "known_error": "In our tests on 74 crystals, 83 quadrupole couplings of various elements lay typically 10% from the measured ones, and within 25% four times in five, though small ones can be far off."}, "notes": ["The gradients are for atoms at rest. Vzz is the tensor's principal value of largest size. A coupling is the size of eQVzz/h, for the isotope's tabulated quadrupole moment Q (Stone, IAEA, INDC(NDS)-0833, 2021). A site's number counts its element's sites in the structure's order."], "caution": "Some of these results are doubtful; see the notes after them.", "values": {"sites": {"La1": {"Vzz_1e21_V_per_m2": 7.53, "asymmetry": 0.35, "isotope": "139La", "quadrupole_coupling_size_MHz": 37.5, "highest_NQR_line_MHz": 7.94}, "La2": {"Vzz_1e21_V_per_m2": -9.89, "asymmetry": 0.77, "isotope": "139La", "quadrupole_coupling_size_MHz": 49.2, "highest_NQR_line_MHz": 9.89}, "La3": {"Vzz_1e21_V_per_m2": -5.96, "asymmetry": 0.93, "isotope": "139La", "quadrupole_coupling_size_MHz": 29.7, "highest_NQR_line_MHz": 5.77}, "As1": {"Vzz_1e21_V_per_m2": 14.1, "asymmetry": 0.21, "Vzz_axis": "along a", "isotope": "75As", "quadrupole_coupling_size_MHz": 106, "highest_NQR_line_MHz": 53.3}, "As2": {"Vzz_1e21_V_per_m2": 23.3, "asymmetry": 0.77, "Vzz_axis": "at 15° to its shortest bond (to As)", "isotope": "75As", "quadrupole_coupling_size_MHz": 175, "highest_NQR_line_MHz": 96.0}, "O1": {"Vzz_1e21_V_per_m2": 0.44, "asymmetry": 0.78, "isotope": "17O", "quadrupole_coupling_size_MHz": 0.272, "highest_NQR_line_MHz": 0.074}, "O2": {"Vzz_1e21_V_per_m2": -1.17, "asymmetry": 0.54, "isotope": "17O", "quadrupole_coupling_size_MHz": 0.723, "highest_NQR_line_MHz": 0.206}, "O3": {"Vzz_1e21_V_per_m2": -0.76, "asymmetry": 0.96, "isotope": "17O", "quadrupole_coupling_size_MHz": 0.471, "highest_NQR_line_MHz": 0.125}}}, "structure": {"cell": {"a": 8.21, "b": 4.137, "c": 13.882}, "sites": [["La", "2a", 0, 0, 0], ["La", "2b", 0.5, 0, 0.0103], ["La", "4c", 0.2418, 0, 0.678], ["As", "2a", 0, 0, 0.2995], ["As", "4c", 0.2633, 0, 0.3721], ["O", "2a", 0, 0, 0.5864], ["O", "2b", 0.5, 0, 0.6015], ["O", "4c", 0.2503, 0, 0.094]], "relaxed_in": "r²SCAN", "starting_structure": "a guess, made by putting other elements into another crystal's structure, and relaxing or resizing it with learned potentials"}, "ground_state": {"method": "r²SCAN", "program": "dft", "energy_above_hull_meV_per_atom": 0, "magnetic_order": "none"}, "notes_on_the_results": {"notes": ["By Löwdin's projections, As1's p orbital along the axis of Vzz holds 0.95 electrons, and the two across it 1.27 each on average; As2's p orbital along the axis of Vzz holds 0.99 electrons, and the two across it 1.40 each on average. These counts move charge from anions to cations, so they compare only between sites with like neighbours, and to about 0.03 electron. In our tests such counts followed large changes of a gradient, but not always those of about 10%.", "At La1, La2, La3, O1, O2 and O3, a coarser mesh of k-points may change the gradient by up to a quarter, or by 0.04 × 10²¹ V/m² where it is small.", "Where the asymmetry is near 1, Vzz's sign and axis say little."]}, "run_times": {"this_property": ["r²SCAN single point with electric field gradients (11 atoms, 750 k-points): 27 s on 16 vCPUs (AMD EPYC).", "r²SCAN single point with electric field gradients (11 atoms, 400 k-points): 41 s on 4 vCPUs (AMD EPYC).", "r²SCAN single point (11 atoms, 400 k-points): 91 s on 4 vCPUs (AMD EPYC).", "Together these used 16 vCPU-minutes."]}}